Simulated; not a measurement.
{"formula": "Ba4SrCa4", "space_group": "I4/mmm", "property": "surface energy and work function", "of": {"face": "(1 0 1)", "termination": "half a plane of Ba2Sr, with Ba at 1.79 Å beneath it as cut"}, "method": {"name": "r²SCAN on a slab", "program": "dft"}, "notes": ["The cut leaves half of one plane on each side, and a face that ends in a whole plane can have very different values.", "The cut breaks 11.2 Ba–Ca (4.22 to 4.30 Å), 4.5 Ba–Ba (4.41 Å), 4.5 Sr–Ca (4.22 to 4.24 Å) and 1.1 Ba–Sr (4.11 Å) bonds per nm², for the two new faces together.", "The slab is bare and stoichiometric. A learned potential (PET-OMat) chose its cut and starting positions, from which r²SCAN relaxed it."], "caution": "Some of these results are doubtful; see the notes after them.", "structure": {"cell": {"a": 12.674, "c": 6.176}, "sites": [["Ba", "8i", 0.3244, 0, 0], ["Sr", "2a", 0, 0, 0], ["Ca", "8h", 0.339, 0.339, 0]], "relaxed_in": "r²SCAN", "starting_structure": "a calculated one from the Alexandria database", "slab": {"atoms": 36, "thickness_A": 11.1, "surface_cell": {"a": 12.67, "b": 14.13, "gamma": 90.0}}}, "values": {"surface_energy_J_per_m2": null, "work_function_eV": null}, "ground_state": {"method": "r²SCAN", "program": "dft", "energy_above_hull_meV_per_atom": 45, "magnetic_order": "antiferromagnetic"}, "notes_on_the_results": {"notes": ["More than 3.5 Å below the face, neighbouring atoms move 0.7 Å against each other as the slab relaxes, so it may no longer be a piece of this crystal. So its figures are unreliable, and none is given as a value.", "The remaining notes are on the crystal's structure and ground state.", "Only some starts reach its moments, and DFT often gives such a metal moments that the real one lacks, so this one's may not be real.", "In its magnetic order, a distortion strains the crystal by up to 0.3% and shifts atoms by up to 0.01 Å, which is averaged out in the structure that is given."], "on_the_method": {"known_error": "None applies, since it gives no value."}}, "run_times": {"this_property": ["The learned potential PET-OMat, first guess at the structure, which DFT may not use (18 atoms): 8 s on 4 vCPUs (AMD EPYC).", "The learned potential PET-OMat, screening and relaxations of candidate slabs, 4 runs (at most 96 atoms): from 27 s (1 face) to 4.1 min (13 faces) on 16 vCPUs, summing to 6.0 min.", "r²SCAN relaxation in a fixed cell, 5 runs (spin-polarised, cell with vacuum): from 2.5 min (36 atoms, 12 k-points, 4 steps) to 15 min (36 atoms, 9 k-points, 7 steps) on 16 vCPUs, summing to 40 min.", "r²SCAN single point, 9 runs (spin-polarised): from 2.0 min (18 atoms, 6×6×6 k-mesh) to 14 min (36 atoms, 20 k-points, cell with vacuum) on 16 vCPUs, summing to 63 min.", "Together these used 29 vCPU-hours.", "These runs were for 5 cuts of its faces together."]}}